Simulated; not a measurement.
{"formula": "Ba2TaO5", "space_group": "Pnma", "property": "electric field gradients and quadrupole couplings", "method": {"name": "r²SCAN", "program": "dft", "known_error": "In our tests on 74 crystals, none a known magnet or with a U, 83 quadrupole couplings lay typically 10% from the measured ones, but small ones can be far off, and in four salts with nearly degenerate d orbitals Fe's Mössbauer splittings were mostly 1.6 to 3 times too large."}, "notes": ["The gradients are for atoms at rest. Vzz is the tensor's principal value of largest size. A coupling is the size of eQVzz/h, for the isotope's tabulated quadrupole moment Q (Stone, IAEA, INDC(NDS)-0833, 2021). A site's number counts its element's sites in the structure's order.", "Spin–orbit coupling is left out, which can move the gradients at and beside Ta. In our tests it moved some heavy elements' by next to nothing, and Bi's in Bi₂Se₃ by over half.", "The gradients are those of the magnetic state, whose order, uneven filling of the orbitals or slight distortion can give a site a gradient or an asymmetry that the structure's symmetry forbids. Where it makes a site's atoms differ, the largest is given. An NQR line leaves out the hyperfine field of that order, which would split it.", "The remaining notes are on the crystal's structure and ground state.", "Where the moments lie on non-metals, the gap in r²SCAN can be far narrower than a hybrid functional's.", "r²SCAN can choose the wrong magnetic order, or give one to a crystal that really has none."], "caution": "Some of these results are doubtful; see the notes after them.", "structure": {"cell": {"a": 7.632, "b": 5.863, "c": 11.457}, "sites": [["Ba", "4c", 0.0205, 0.25, 0.2165], ["Ba", "4c", 0.3346, 0.25, 0.9158], ["Ta", "4c", 0.3034, 0.25, 0.5623], ["O", "4a", 0, 0, 0], ["O", "4c", 0.2248, 0.25, 0.402], ["O", "4c", 0.4955, 0.25, 0.6763], ["O", "8d", 0.1685, 0.0059, 0.6171]], "relaxed_in": "r²SCAN", "starting_structure": "a calculated one from the Alexandria database"}, "values": {"sites": {"Ba1": {"Vzz_1e21_V_per_m2": -11.7, "asymmetry": 0.54, "isotope": "137Ba", "quadrupole_coupling_size_MHz": 67.0, "highest_NQR_line_MHz": 35.1}, "Ba2": {"Vzz_1e21_V_per_m2": -3.04, "asymmetry": 0.12, "isotope": "137Ba", "quadrupole_coupling_size_MHz": 17.3, "highest_NQR_line_MHz": 8.69}, "Ta": {"Vzz_1e21_V_per_m2": -20.0, "asymmetry": 0.56, "isotope": "181Ta", "quadrupole_coupling_size_MHz": 1535, "highest_NQR_line_MHz": 318}, "O1": {"Vzz_1e21_V_per_m2": 15.6, "asymmetry": 0.29, "Vzz_axis": "at 67° to its shortest bond (to Ta)", "isotope": "17O", "quadrupole_coupling_size_MHz": 9.67, "highest_NQR_line_MHz": 2.85}, "O2": {"Vzz_1e21_V_per_m2": -2.07, "asymmetry": 0.46, "Vzz_axis": "at 64° to its shortest bond (to Ta)", "isotope": "17O", "quadrupole_coupling_size_MHz": 1.28, "highest_NQR_line_MHz": 0.37}, "O3": {"Vzz_1e21_V_per_m2": -5.18, "asymmetry": 0.25, "Vzz_axis": "at 30° to its shortest bond (to Ta)", "isotope": "17O", "quadrupole_coupling_size_MHz": 3.21, "highest_NQR_line_MHz": 0.95}, "O4": {"Vzz_1e21_V_per_m2": 1.87, "asymmetry": 0.87, "Vzz_axis": "at 82° to its shortest bond (to Ta)", "isotope": "17O", "quadrupole_coupling_size_MHz": 1.16, "highest_NQR_line_MHz": 0.313}}}, "ground_state": {"method": "r²SCAN", "program": "dft", "energy_above_hull_meV_per_atom": 86, "magnetic_order": "ferromagnetic", "kind_of_order_is_decided_in_this_method": false}, "notes_on_the_results": {"notes": ["By Löwdin's projections, O1's p orbital along the axis of Vzz holds 1.27 electrons, and the two across it 1.75 each on average; O2's p orbital along the axis of Vzz holds 1.69 electrons, and the two across it 1.63 each on average; O3's p orbital along the axis of Vzz holds 1.70 electrons, and the two across it 1.56 each on average. These counts move charge from anions to cations, so they compare only between sites with like neighbours, and to about 0.03 electron. In our tests such counts followed large changes of a gradient, but not always those of about 10%.", "Where the asymmetry is near 1, Vzz's sign and axis say little.", "The remaining notes are on the crystal's structure and ground state.", "The magnetic order is undecided, since the lowest states are too close to rank with confidence."]}, "run_times": {"this_property": ["r²SCAN single point with electric field gradients (32 atoms, 80 k-points, spin-polarised): 45 s on 16 vCPUs (AMD EPYC).", "r²SCAN single point (32 atoms, 80 k-points, spin-polarised): 52 s on 16 vCPUs (AMD EPYC).", "Together these used 26 vCPU-minutes."]}}